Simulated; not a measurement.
{"formula": "AgAlO2", "space_group": "Pna2_1", "property": "relaxed structure and formation energy", "method": {"name": "r²SCAN", "program": "dft", "known_error": "On oxides and halides in our tests, it missed measured formation enthalpies by 0.07 eV per atom and volumes by 1% on average. Its competing phases and elements may have used one too. Put on one zero, their energies agreed within 0.13 meV per atom in nine of ten, but about one magnetic run in fifty ended in another state."}, "notes": ["A learned potential took the relaxation's first steps, and DFT finished it. No distortion of lower symmetry was looked for, except any that an order of spins or orbitals brings, so the crystal may be unstable against one.", "The hull is built from a list of measured and predicted phases of these elements, in the same method. Most of those were relaxed by a learned potential and then loosely by DFT, which in a few left the potential's cell as it was.", "In our tests the cohesive energies of 22 transition metals missed by 0.4 eV per atom on average, and a compound carries its elements' errors in proportion.", "A label such as O1 counts that element's sites, in the structure's order.", "The formation energy is relative to fcc Ag, fcc Al and O₂ molecules.", "A real form can lie above another if it is made at high pressure or temperature. DFT can also misrank two forms, as r²SCAN puts rutile above anatase, and hcp Co above bcc.", "r²SCAN puts Cu's and Ag's filled d levels too high, so such a compound's gap is typically 0.8 to 1.5 eV too narrow, and can close."], "values": {"formation_energy_eV_per_atom": -2.099, "energy_above_hull_meV_per_atom": 83, "cohesive_energy_eV_per_atom": 5.13, "band_gap_eV": 1.28, "gap_is_direct": false, "least_direct_gap_eV": 1.49, "density_g_per_cm3": 5.44, "volume_Å3_per_atom": 12.73, "magnetic_order": "none", "dimensions_of_bonding": 3, "is_polar": true, "nearest_neighbours_Å": {"Al–O": 1.75, "Ag–O": 2.34}, "neighbours": {"Ag": "4 O at 2.34 to 2.50 Å and 2 Ag at 3.14 Å [AgO₄, with angles of 97 to 131°]", "Al": "4 O (1 at 1.75 and 3 at 1.76 Å) [AlO₄ tetrahedron]", "O1": "2 Al at 1.75 and 1.76 Å (139° apart) and 2 Ag at 2.34 and 2.50 Å", "O2": "2 Al at 1.76 Å (131° apart) and 2 Ag at 2.37 and 2.40 Å"}, "shortest_distances_of_other_pairs_Å": {"Ag–Al": 3.2, "Al–Al": 3.21}, "lowest_mixture_of_other_formulas": [{"formula": "Al2O3", "space_group": "R-3c", "share_of_atoms": 0.625, "formation_energy_eV_per_atom": -3.308, "structure_is_from": "the Materials Project"}, {"formula": "Ag2O", "space_group": "Pn-3m", "share_of_atoms": 0.375, "formation_energy_eV_per_atom": -0.148, "structure_is_from": "the Materials Project"}], "energy_above_that_mixture_meV_per_atom": 24}, "measured": ["Measured at an unlisted temperature: a = 5.431 Å, b = 6.980 Å and c = 5.375 Å (Li and Sleight, Journal of Solid State Chemistry, 2003; COD 1509215). The relaxed volume is the same. In the measured cell, the relaxed fractional coordinates put every atom within 0.07 Å of its measured place.", "The measured optical gap is 2.8 ± 0.1 eV, at an unstated temperature, by diffuse reflectance, on a powder, taken here to be of the form with space group Pna2_1 (Ouyang et al., The Journal of Physical Chemistry B, 2006).", "Another published value of the optical gap is 2.95 eV, at an unstated temperature, on a powder, taken here to be of the form with space group Pna2_1 (Ouyang et al., The Journal of Physical Chemistry C, 2008).", "Measured: band gap 2.83 eV.", "Measured: band gap 2.8 eV (powder).", "Measured: volume 12.73 Å³/atom (diffraction)."], "structure": {"cell": {"a": 5.395, "b": 6.97, "c": 5.417}, "sites": [["Ag", "4a", 0.053, 0.135, 0], ["Al", "4a", 0.0643, 0.6245, -0.0002], ["O", "4a", 0.0313, 0.5682, 0.3145], ["O", "4a", 0.1217, 0.1735, 0.4355]], "relaxed_in": "r²SCAN", "before_relaxation": {"source": "a measured one from the Crystallography Open Database", "space_group": "Pna2_1", "cell": {"a": 5.431, "b": 6.98, "c": 5.375}, "sites": [["Ag", "4a", 0.0532, 0.1268, 0], ["Al", "4a", 0.061, 0.625, 0.0032], ["O", "4a", 0.0311, 0.5723, 0.324], ["O", "4a", 0.1283, 0.1765, 0.4376]]}}, "notes_on_the_results": {"notes": ["Through its 4 O, Ag shares corners with 4 Ag (Ag–O–Ag 81 to 89°) and 8 Al. Through its 4 O, Al shares corners with 8 Ag and 4 Al (Al–O–Al 131 to 139°).", "The crystal lies 83 meV per atom above another structure of this formula, a measured one (COD 1509232) in space group P6_3/mmc. That structure has a formation energy of −2.182 eV per atom and 11.0 Å³ per atom, and is listed with 8 atoms in its primitive cell. On its own mesh of k-points, that structure's gap is 1.9 eV in r²SCAN.", "The relaxed crystal is itself among the listed phases, one from the Materials Project, and the Materials Project or the COD lists a sample in its space group.", "No moments survive from a start with parallel spins.", "The band gap is indirect, from the zone-boundary point k = (0, 0.5, 0.5) to Γ. The least direct gap lies at Γ. Here k is in the reciprocal axes of the conventional cell."]}, "run_times": {"relaxation_and_ground_state": ["r²SCAN single point, 2 runs (16 atoms): 18 s (54 k-points, spin-polarised) and 19 s (200 k-points) on 4 vCPUs (AMD EPYC).", "r²SCAN relaxation (16 atoms, 54 k-points, 7 steps): 22 s on 4 vCPUs (AMD EPYC).", "r²SCAN single point with band energies (16 atoms, 54 k-points, bands at 81 k-points): 11 s on 16 vCPUs (AMD EPYC).", "r²SCAN single point with band energies (16 atoms, 54 k-points, bands at 8 k-points): 13 s on 4 vCPUs (AMD EPYC).", "Together these used 7.7 vCPU-minutes."]}}